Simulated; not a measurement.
{"formula": "CaSbAs", "space_group": "Cmcm", "property": "Mössbauer parameters", "of": {"nucleus": "121Sb"}, "method": {"name": "r²SCAN+rVV10", "program": "dft", "known_error": "In our tests its isomer shifts missed 16 measured ones by 0.5 mm/s on average, and its quadrupole couplings missed 83 measured ones of various elements, three of them Sb's, by 10% in the median."}, "notes": ["The parameters are for atoms at rest. Velocities are for the γ ray of 37.13 keV. The coupling is eQVzz, for the ground level's tabulated quadrupole moment Q of −543 mb (Stone, IAEA, INDC(NDS)-0833, 2021).", "The isomer shift is against InSb, from the density at the nucleus by a straight line that is fitted to the measured shifts of 16 sites. In our tests that line put InSb itself at +0.47 mm/s, and not at zero. How well it ranks similar crystals hasn't been tested.", "Spin–orbit coupling is left out, which can move the gradients at and beside Sb. In our tests it moved some heavy elements' by next to nothing, and Bi's in Bi₂Se₃ by over half."], "values": {"sites": {"Sb": {"isomer_shift_mm_per_s": -1.36, "quadrupole_coupling_mm_per_s": 16.62, "Vzz_1e21_V_per_m2": -37.9, "asymmetry": 0.01, "Vzz_axis": "along b"}}}, "structure": {"cell": {"a": 4.306, "b": 16.96, "c": 4.191}, "sites": [["Ca", "4c", 0, 0.0974, 0.25], ["Sb", "4c", 0, 0.7435, 0.25], ["As", "4c", 0, 0.4573, 0.25]], "relaxed_in": "r²SCAN+rVV10", "starting_structure": "a calculated one from the Alexandria database"}, "ground_state": {"method": "r²SCAN+rVV10", "program": "dft", "energy_above_hull_meV_per_atom": 60, "magnetic_order": "none"}, "notes_on_the_results": {"notes": ["By Löwdin's projections, Sb's valence shell holds 1.69 s and 3.46 p electrons, of which the p orbital along the axis of Vzz holds 1.46 electrons, and the two across it 1.00 each on average. These counts move charge from anions to cations, so they compare only between sites with like neighbours, and to about 0.03 electron. In our tests such counts followed large changes of a gradient, but not always those of about 10%. In a few test crystals an s electron was worth about −19 mm/s of shift, and a p electron +1."]}, "run_times": {"this_property": ["r²SCAN+rVV10 single point with electric field gradients, 2 runs (6 atoms): 10 s (1,200 k-points) and 15 s (2,500 k-points) on 16 vCPUs (AMD EPYC).", "r²SCAN+rVV10 single point (6 atoms, 540 k-points): 21 s on 4 vCPUs (AMD EPYC).", "Together these used 8.1 vCPU-minutes."]}}